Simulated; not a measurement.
{"formula": "Ti3Cu2Au", "space_group": "P4mm", "property": "relaxed structure and formation energy", "method": {"name": "r²SCAN", "program": "our DFT code", "known_error": "On alloys and other crystals with few anions or none in our tests, it missed measured formation enthalpies by 0.05 eV per atom and volumes by 1.5% on average. Its competing phases and elements may have used any of our builds. Put on one zero, their energies agreed within 0.13 meV per atom in nine of ten, but about one magnetic run in fifty ended in another state."}, "notes": ["A learned potential took the relaxation's first steps, and DFT finished it. No distortion of lower symmetry was looked for, except any that an order of spins or orbitals brings, so the crystal may be unstable against one.", "The values with spin–orbit coupling rest on a further run, with no atom moved and the spins started along c. All the others leave it out. In our tests on six compounds, our DFT code and VASP differed by 0.01 eV per atom on average in the coupling's effect on the formation energy.", "The hull is built from a list of measured and predicted phases of these elements, in the same method. Most of those were relaxed by a learned potential and then loosely by DFT, which in a few left the potential's cell as it was.", "In our tests the cohesive energies of 22 transition metals missed by 0.4 eV per atom on average, and a compound carries its elements' errors in proportion.", "The states at the Fermi level are averaged over about 0.1 eV.", "A label such as Ti1 counts that element's sites, in the structure's order.", "The formation energy is relative to ω-Ti (lower in r²SCAN than its usual form), fcc Cu and fcc Au.", "Our list of phases has no other structure of this formula, so none was compared.", "r²SCAN can give a metal moments that are too large, or that the real one lacks, and can choose the wrong order."], "caution": "Some of these results are doubtful; see the notes after them.", "structure": {"cell": {"a": 3.166, "c": 9.082}, "sites": [["Ti", "1a", 0, 0, 0], ["Ti", "1a", 0, 0, 0.3305], ["Ti", "1b", 0.5, 0.5, 0.5164], ["Cu", "1a", 0, 0, 0.6672], ["Cu", "1b", 0.5, 0.5, 0.1688], ["Au", "1b", 0.5, 0.5, 0.8313]], "relaxed_in": "r²SCAN", "before_relaxation": {"source": "a calculated one from the Open Quantum Materials Database", "space_group": "P4mm", "cell": {"a": 3.166, "c": 9.172}, "sites": [["Ti", "1a", 0, 0, 0], ["Ti", "1a", 0, 0, 0.3305], ["Ti", "1b", 0.5, 0.5, 0.5113], ["Cu", "1a", 0, 0, 0.6627], ["Cu", "1b", 0.5, 0.5, 0.1708], ["Au", "1b", 0.5, 0.5, 0.8305]]}}, "values": {"formation_energy_eV_per_atom": -0.193, "energy_above_hull_meV_per_atom": 80, "cohesive_energy_eV_per_atom": 4.4, "band_gap_eV": 0.0, "states_at_fermi_level_per_eV_per_atom": 0.73, "unenhanced_sommerfeld_coefficient_mJ_per_K2_per_mol_of_atoms": 1.72, "density_g_per_cm3": 8.53, "volume_Å3_per_atom": 15.17, "magnetic_order": "antiferromagnetic", "kind_of_order_is_decided_in_this_method": false, "net_moment_μB_per_formula_unit": 0.0, "formation_energy_with_spin_orbit_eV_per_atom": -0.205, "band_gap_with_spin_orbit_eV": 0.0, "states_at_fermi_level_with_spin_orbit_per_eV_per_atom": 0.71, "dimensions_of_bonding": 3, "is_polar": true, "nearest_neighbours_Å": {"Ti–Cu": 2.62, "Cu–Au": 2.69, "Ti–Au": 2.71}, "neighbours": {"Ti1": "4 Au at 2.71 Å, 5 Cu (4 at 2.71 and 1 at 3.02 Å) and 5 Ti (1 at 3.00 and 4 at 3.17 Å)", "Ti2": "5 Cu (4 at 2.68 and 1 at 3.06 Å) and 9 Ti (4 at 2.80, 1 at 3.00 and 4 at 3.17 Å)", "Ti3": "5 Cu (4 at 2.62 and 1 at 3.16 Å), 8 Ti (4 at 2.80 and 4 at 3.17 Å) and 1 Au at 2.86 Å", "Cu1": "6 Ti (4 at 2.62, 1 at 3.02 and 1 at 3.06 Å) and 4 Au at 2.69 Å", "Cu2": "9 Ti (4 at 2.68, 4 at 2.71 and 1 at 3.16 Å), 1 Au at 3.07 Å and 4 Cu at 3.17 Å", "Au": "5 Cu (4 at 2.69 and 1 at 3.07 Å), 5 Ti (4 at 2.71 and 1 at 2.86 Å) and 4 Au at 3.17 Å"}, "lowest_mixture_of_other_formulas": [{"formula": "TiCu2", "space_group": "Cmcm", "share_of_atoms": 0.5, "formation_energy_eV_per_atom": -0.129, "structure_is_from": "the Materials Project"}, {"formula": "Ti3Au", "space_group": "Pm-3n", "share_of_atoms": 0.333, "formation_energy_eV_per_atom": -0.387, "structure_is_from": "the Materials Project"}, {"formula": "TiAu", "space_group": "Pmma", "share_of_atoms": 0.167, "formation_energy_eV_per_atom": -0.478, "structure_is_from": "the Materials Project"}], "energy_above_that_mixture_meV_per_atom": 80}, "notes_on_the_results": {"notes": ["The magnetic order is undecided, since the lowest states are too close to rank with confidence."]}, "run_times": {"relaxation_and_ground_state": ["The learned potential PET-MAD, first guess at the structure, which DFT may not use (6 atoms): 13 s on 4 vCPUs (Intel Xeon).", "Our DFT code, r²SCAN single point, 10 runs: from 8 s (6 atoms, 384 k-points, light settings) to 72 s (12 atoms, 200 k-points, spin-polarised, light settings) on 4 vCPUs (AMD EPYC), summing to 4.9 min.", "Our DFT code, r²SCAN single point, 4 runs (spin-polarised): from 21 s (12 atoms, 484 k-points) to 41 s (24 atoms, 96 k-points, light settings) on 16 vCPUs (AMD EPYC), summing to 2.3 min.", "Our DFT code, r²SCAN relaxation (6 atoms, 392 k-points, spin-polarised, 5 steps): 18 s on 16 vCPUs (AMD EPYC).", "Our DFT code, r²SCAN single point, 2 runs (12 atoms, spin-polarised, light settings): 62 s (192 k-points) and 74 s (200 k-points) on 4 vCPUs (AMD EPYC).", "Our DFT code, r²SCAN single point with band energies (12 atoms, 484 k-points, bands at 151 k-points, spin-polarised): 37 s on 16 vCPUs (AMD EPYC).", "Our DFT code, r²SCAN single point with density of states (12 atoms, 98 k-points, 784-point k-mesh for the density of states, spin-polarised): 20 s on 16 vCPUs (AMD EPYC).", "Our DFT code, r²SCAN+SOC single point with density of states (12 atoms, 98 k-points, 784-point k-mesh for the density of states): 45 s on 16 vCPUs (AMD EPYC).", "Together these used 98 vCPU-minutes."]}}